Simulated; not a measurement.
{"conductor": "MoSi2 (C11b)", "boundary": "(112)[1-10] symmetric tilt boundary", "disorientation_deg": 60, "guest": "Cu in place of Si", "series": ["The resistance that guests add to the (112)[1-10] symmetric tilt boundary of MoSi2 (C11b)", "The resistance that Cu adds to conductors' grain boundaries"], "method": "Landauer transmission at zero bias between two semi-infinite perfect crystals, from plane-wave PAW DFT in our DFT code, in r²SCAN, PBEsol and LAK (the meta-GGA of Lebeda, Aschebrock and Kümmel), all on one structure. The junction's potential comes from a slab of 107 atoms, with about 25 Å or more of each crystal, k-points that span 38 Å or more, a Gaussian smearing of 0.1 eV and no search for lower electronic states. The program then solved that slab again with Fermi–Dirac occupations at 300 K, on k-points that it chose for an error of 1% in the resistance (784 inequivalent ones in r²SCAN, where the table of runs counts the first run's). Each crystal's potential comes from a bulk run of its own. The plane waves fade out smoothly around 450 eV in r²SCAN, 360 eV in PBEsol and 570 eV in LAK. The conductance per area, G, is averaged over the electrons' energies at 300 K, with the atoms at rest, and is summed over 1,624 inequivalent k-points in r²SCAN, which the program refined. With G₁ and G₂ the perfect crystals' ballistic conductances, the specific resistance is 1/G − (1/G₁ + 1/G₂)/2, a formula that takes the arriving electrons' directions to be randomised. 1 fΩ m² is 10⁻¹⁵ Ω m². Those sizes and methods are of the cell with 4.89 guests per nm². The clean boundary has the same cutoffs, in its own repeat.", "structure_found_by": "The clean boundary is flat, ordered and at 0 K. 1,605 trials on interatomic potentials, ranked by the learned potential PET-MAD, proposed its forms, at the crystal's own composition. r²SCAN relaxed the best in a periodic bicrystal, whose boundaries are about 14 Å apart, and this is the lowest that ended soundly, or the simplest that ties with it. It was then set between two perfect crystals at r²SCAN's lattice, which were held at the offset of that bicrystal's grains, and r²SCAN relaxed the 21 Å between them again, in a slab with about 7 Å or more of each. At 1.22 guests per nm², a learned potential proposed the guest's sites, r²SCAN relaxed 5 of them, and the lowest sound one was taken. Each denser cell starts from that site in a smaller repeat, with no new search, so it needn't be the lowest form at its coverage, and whether it would form wasn't calculated. Every cell was relaxed as a bicrystal with guests at one of its two boundaries, whose grains could part and slide, and then between perfect crystals as the clean one was. The guests are an ordered array, and not a random one. The dilute guest had no moment over 0.1 μB, so no cell has spin.", "tests": "On 15 ordered grain boundaries in 11 conductors, 25 Å of each crystal in the slab changed the resistance by at most 0.5%. Relaxing a region about 10 Å thicker around each of those boundaries changed its resistance by at most 2%. As a second code, SIESTA with TBtrans repeated 200 of our smaller ordered boundaries in PBEsol, on the same structures and by the same formula. Of those, 95 had a guest, and 183 were drawn at random. It gave no result on 2 more. Our DFT code's whole resistance differed from SIESTA's by a median 1.3%, and by at most 20%. In seven null tests, in which the guest was the host's own atom in a shaken supercell, the resistance came within 1.5% of the clean boundary's, and our margin for a real change is twice that. Without the refined run, what the guests add in the main method moved by a median 0.2% of the clean boundary's resistance, and by at most 3%, in 51 cells of 19 cases. A null test at copper's coherent twin was then 3.6% off, so without that run the margin is 7% at a boundary that reflects under a tenth. None of those 51 cells was of this crystal.", "lab_check": "We found no usable measurement of what a known amount of an impurity adds to a boundary's resistance. On elemental metals' clean boundaries this method missed its lab check, as in earlier studies, since real polycrystals resisted up to several times as much.", "the_dilute_site": {"about": "In r²SCAN, PBEsol and RPBE, on r²SCAN's structures, scaled to each method's lattice, at a fixed length and at 0 K. A negative energy favours the boundary over the guest's lowest such site in the bulk. This crystal's defects settle slowly with the cell, but for Si sites at this twin the errors of the bulk's cell and of the boundary's mostly cancel. In 20 tests, twice the area moved such an energy by about 0.04 eV on average (3 to 6% of the mean size), and by 0.2 eV at most. The lab check above isn't of these energies.", "sort": "in place of Si", "distance_from_the_boundary's_plane_A": 1.18}, "by_coverage": [{"guests_per_nm2": 1.22, "guests'_spacing_along_their_rows_and_between_those_A": [9.1, 9.1], "doubts": ["Some of these results are doubtful; see the notes after them."], "results": {"r²SCAN": {"specific_resistance_fOhm_m2": 29.8, "conductance_per_fOhm_m2": 0.02669, "perfect_crystal's_ballistic_conductance_per_fOhm_m2": 0.13, "percent_of_channels_reflected": 79.4, "program's_estimate_of_the_k_sum's_error_in_the_conductance_percent": 1.0}, "PBEsol": {"specific_resistance_fOhm_m2": 25.2, "conductance_per_fOhm_m2": 0.03114, "perfect_crystal's_ballistic_conductance_per_fOhm_m2": 0.144, "percent_of_channels_reflected": 78.4, "program's_estimate_of_the_k_sum's_error_in_the_conductance_percent": 1.0}, "LAK": {"specific_resistance_fOhm_m2": 36.9, "conductance_per_fOhm_m2": 0.02197, "perfect_crystal's_ballistic_conductance_per_fOhm_m2": 0.116, "percent_of_channels_reflected": 81.1, "program's_estimate_of_the_k_sum's_error_in_the_conductance_percent": 0.9}}, "clean_boundary's_specific_resistance_fOhm_m2": {"r²SCAN": 14.8, "PBEsol": 13.7, "LAK": 16.4}, "added_resistance_fOhm_m2": {"r²SCAN": 14.9, "PBEsol": 11.5, "LAK": 20.5}, "added_as_percent_of_the_clean": {"r²SCAN": 101, "PBEsol": 84, "LAK": 125}, "agreement": "All 3 methods with a value have it raise the resistance, by 84% to 125%.", "in_r²SCAN": {"guest's_neighbours_within_1.25_times_its_shortest_bonds_A": {"Si": [2.17, 2.32, 2.5, 2.5], "Mo": [2.54, 2.59]}, "widening_over_the_clean_boundary_A": -0.02, "grains'_slide_from_the_start_A": 0.02, "largest_change_in_a_distance_under_3.5_A_from_the_start_A": 0.01, "guest's_Bader_charge_e": -0.43}, "notes_on_the_results": {"doubts": ["In r²SCAN and PBEsol and LAK this cell or the clean one lacks the second, refined self-consistent run, so their difference is less sure.", "That matters more in this crystal. ", "In the transmission's longer slab r²SCAN leaves a force of 0.11 eV/Å on a relaxed atom.", "In r²SCAN, PBEsol and LAK: a crystal has few channels. "]}}, {"guests_per_nm2": 2.44, "guests'_spacing_along_their_rows_and_between_those_A": [6.4, 6.4], "doubts": ["Some of these results are doubtful; see the notes after them."], "results": {"r²SCAN": {"specific_resistance_fOhm_m2": 24.8, "conductance_per_fOhm_m2": 0.03079, "perfect_crystal's_ballistic_conductance_per_fOhm_m2": 0.13, "percent_of_channels_reflected": 76.3, "program's_estimate_of_the_k_sum's_error_in_the_conductance_percent": 1.0}, "PBEsol": {"specific_resistance_fOhm_m2": 22.8, "conductance_per_fOhm_m2": 0.03366, "perfect_crystal's_ballistic_conductance_per_fOhm_m2": 0.144, "percent_of_channels_reflected": 76.7, "program's_estimate_of_the_k_sum's_error_in_the_conductance_percent": 1.0}, "LAK": {"specific_resistance_fOhm_m2": 27.7, "conductance_per_fOhm_m2": 0.02752, "perfect_crystal's_ballistic_conductance_per_fOhm_m2": 0.116, "percent_of_channels_reflected": 76.3, "program's_estimate_of_the_k_sum's_error_in_the_conductance_percent": 1.0}}, "clean_boundary's_specific_resistance_fOhm_m2": {"r²SCAN": 14.8, "PBEsol": 13.7, "LAK": 16.4}, "added_resistance_fOhm_m2": {"r²SCAN": 9.9, "PBEsol": 9.1, "LAK": 11.4}, "added_as_percent_of_the_clean": {"r²SCAN": 67, "PBEsol": 66, "LAK": 69}, "agreement": "All 3 methods with a value have it raise the resistance, by 66% to 69%.", "in_r²SCAN": {"guest's_neighbours_within_1.25_times_its_shortest_bonds_A": {"Si": [2.17, 2.32, 2.51, 2.51], "Mo": [2.53, 2.59]}, "widening_over_the_clean_boundary_A": -0.03, "grains'_slide_from_the_start_A": 0.07, "largest_change_in_a_distance_under_3.5_A_from_the_start_A": 0.14, "guest's_Bader_charge_e": -0.41}, "notes_on_the_results": {"doubts": ["In r²SCAN and PBEsol and LAK this cell or the clean one lacks the second, refined self-consistent run, so their difference is less sure.", "That matters more in this crystal. ", "In the transmission's longer slab r²SCAN leaves a force of 0.11 eV/Å on a relaxed atom.", "In r²SCAN, PBEsol and LAK: a crystal has few channels. "]}}, {"guests_per_nm2": 4.89, "guests'_spacing_along_their_rows_and_between_those_A": [4.5, 4.5], "doubts": ["Some of these results are doubtful; see the notes after them."], "results": {"r²SCAN": {"specific_resistance_fOhm_m2": 17.2, "conductance_per_fOhm_m2": 0.04015, "perfect_crystal's_ballistic_conductance_per_fOhm_m2": 0.13, "percent_of_channels_reflected": 69.2, "program's_estimate_of_the_k_sum's_error_in_the_conductance_percent": 0.7}, "PBEsol": {"specific_resistance_fOhm_m2": 15.6, "conductance_per_fOhm_m2": 0.04435, "perfect_crystal's_ballistic_conductance_per_fOhm_m2": 0.144, "percent_of_channels_reflected": 69.3, "program's_estimate_of_the_k_sum's_error_in_the_conductance_percent": 0.7}, "LAK": {"specific_resistance_fOhm_m2": 20.3, "conductance_per_fOhm_m2": 0.03457, "perfect_crystal's_ballistic_conductance_per_fOhm_m2": 0.116, "percent_of_channels_reflected": 70.3, "program's_estimate_of_the_k_sum's_error_in_the_conductance_percent": 0.8}}, "clean_boundary's_specific_resistance_fOhm_m2": {"r²SCAN": 14.8, "PBEsol": 13.6, "LAK": 16.3}, "added_resistance_fOhm_m2": {"r²SCAN": 2.5, "PBEsol": 2.0, "LAK": 4.0}, "added_as_percent_of_the_clean": {"r²SCAN": 17, "PBEsol": 15, "LAK": 25}, "agreement": "All 3 methods with a value have it raise the resistance, by 15% to 25%.", "in_r²SCAN": {"guest's_neighbours_within_1.25_times_its_shortest_bonds_A": {"Si": [2.17, 2.36, 2.55, 2.55], "Mo": [2.52, 2.54, 2.82, 2.82]}, "widening_over_the_clean_boundary_A": -0.03, "grains'_slide_from_the_start_A": 0.13, "largest_change_in_a_distance_under_3.5_A_from_the_start_A": 0.12, "guest's_Bader_charge_e": -0.36}, "notes_on_the_results": {"doubts": ["In the transmission's longer slab r²SCAN leaves a force of 0.11 eV/Å on a relaxed atom.", "In r²SCAN, PBEsol and LAK: a crystal has few channels. "]}}], "the_boundary": {"about": "In r²SCAN, for the clean boundary in the periodic bicrystal. A bond joins unlike atoms within 3.28 Å. An atom is disturbed if its neighbours lie, as a root mean square, over a tenth of the shortest bond from their places in either grain.", "lattice_constants_A": [3.202, 3.202, 7.818], "energy_J_m2": 1.623, "excess_volume_A3_per_A2": 0.39, "repeat's_area_A2": 20.5, "the_boundary's_plane_is": "a mirror", "disturbed_atoms_per_nm2": 34.2, "net_bonds_missing_per_nm2": 9.8, "shortest_distances_A": {"bicrystal": {"Mo–Mo": 3.16, "Mo–Si": 2.44, "Si–Si": 2.26}, "bulk": {"Mo–Mo": 3.2, "Mo–Si": 2.6, "Si–Si": 2.58}}}, "structure_at_4.89_guests_per_nm2": {"guest's_place_among_the_atoms_between_counted_from_0": 14, "repeat_in_the_plane_A": [[4.528, 0.0, 0.0], [0.0, 4.5174, 0.0]], "lower_crystal": {"fills_the_heights_below_A": 3.791, "vectors_A": [[0.0, 4.5174, 0.0], [-4.528, 0.0, 0.0], [2.264, 1.1347, 1.9591]], "atoms_A": [["Mo", 1.131, 7.337, 4.113], ["Si", 1.131, 5.068, 5.427], ["Si", 1.131, 2.84, 6.718]]}, "atoms_between_A": [["Mo", 1.131, 2.816, 4.107], ["Si", 3.395, 1.695, 4.759], ["Si", 1.131, 0.544, 5.426], ["Mo", 3.395, 3.945, 6.068], ["Si", 1.131, 2.819, 6.722], ["Si", 3.395, 1.672, 7.396], ["Mo", 1.131, 0.548, 8.009], ["Si", 3.395, 3.944, 8.727], ["Si", 1.131, 2.789, 9.347], ["Mo", 3.395, 1.669, 9.98], ["Si", 1.131, 0.516, 10.613], ["Si", 3.395, 3.925, 11.465], ["Mo", 1.131, 2.762, 11.835], ["Si", 3.396, 1.657, 12.727], ["Cu", 1.133, 0.514, 12.975], ["Mo", 3.397, 3.848, 14.169], ["Si", 1.134, 0.293, 15.134], ["Si", 3.398, 1.612, 15.419], ["Mo", 1.134, 2.641, 16.3], ["Si", 3.398, 3.806, 16.803], ["Si", 1.134, 0.406, 17.588], ["Mo", 3.398, 1.538, 18.202], ["Si", 1.134, 2.664, 18.816], ["Si", 3.398, 3.81, 19.479], ["Mo", 1.134, 0.415, 20.169], ["Si", 3.398, 1.537, 20.78], ["Si", 1.134, 2.686, 21.454], ["Mo", 3.398, 3.807, 22.112], ["Si", 1.134, 0.408, 22.751], ["Si", 3.398, 1.56, 23.417], ["Mo", 1.134, 2.68, 24.071]], "upper_crystal": {"fills_the_heights_above_A": 24.387, "vectors_A": [[0.0, -4.5174, 0.0], [4.528, 0.0, 0.0], [-2.264, -1.1347, 1.9591]], "atoms_A": [["Mo", 3.398, -2.946, 18.187], ["Si", 3.398, -0.678, 19.501], ["Si", 3.398, 1.55, 20.791]]}}, "run_times": ["r²SCAN relaxation between two leads, in our DFT code (53 atoms): 12 s on one H200.", "r²SCAN relaxation of a bicrystal and its third vector, in our DFT code, 2 runs (84 to 168 atoms): 70 to 81 s each on 32 vCPUs (AMD EPYC, Intel Xeon).", "r²SCAN relaxation of a bicrystal and its third vector, in our DFT code, 2 runs (84 to 168 atoms): 9 to 12 s each on one H200.", "r²SCAN relaxation between two leads, in our DFT code, 3 runs (53 to 212 atoms): 48 to 289 s each on 32 vCPUs (AMD EPYC).", "r²SCAN transmission in our DFT code, 3 runs (107 to 428 atoms): 277 to 1,148 s each on one H100.", "PBEsol transmission in our DFT code, 4 runs (107 to 428 atoms): 98 to 712 s each on one H100.", "LAK transmission in our DFT code, 3 runs (107 to 428 atoms): 384 to 1,900 s each on one H100.", "r²SCAN transmission in our DFT code (107 atoms): 742 s on 32 vCPUs (Intel Xeon).", "PBEsol transmission in our DFT code (107 atoms): 233 s on 32 vCPUs (AMD EPYC).", "LAK transmission in our DFT code (107 atoms): 1,507 s on 32 vCPUs (Intel Xeon).", "r²SCAN relaxation of a bicrystal and its third vector, in our DFT code, 2 runs (42 atoms): 14 to 87 s each on 16 vCPUs (AMD EPYC, Intel Xeon).", "r²SCAN transmission in our DFT code (107 atoms): 157 s on one H200.", "LAK transmission in our DFT code (107 atoms): 167 s on one H200."]}